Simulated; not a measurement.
{"formula": "MgCdS2", "space_group": "R-3m", "property": "Bader charges", "method": {"name": "r²SCAN, with Bader's analysis of the density", "program": "our DFT code", "known_error": "In our tests on over 100 crystals, our DFT code's and VASP's mean charges of an element differed by 0.01 e in the median, and by about 0.3 e at most, in perchlorates, where our DFT code's match a calculation with all the electrons."}, "notes": ["A Bader charge is not an oxidation state: in a salt it's usually smaller, and in an alloy it also counts how the atoms share the space.", "Our own script averages the atoms' charges, and gives any maximum of the density on a bond between two like atoms of a non-metal or metalloid to those atoms.", "The remaining notes are on the crystal's structure and ground state.", "The gap in r²SCAN is typically 20 to 30% too narrow, by our tests."], "caution": "The crystal's structure or ground state is in some doubt; see the notes after the results.", "structure": {"cell": {"a": 3.774, "c": 18.505}, "sites": [["Mg", "3a", 0, 0, 0], ["Cd", "3b", 0, 0, 0.5], ["S", "6c", 0, 0, 0.2541]], "relaxed_in": "r²SCAN", "starting_structure": "a calculated one from the Alexandria database"}, "values": {"mean_charges_e": {"Mg": 1.71, "Cd": 1.04, "S": -1.37}, "mean_basin_volumes_Å3": {"Mg": 5.8, "Cd": 16.0, "S": 27.1}}, "ground_state": {"method": "r²SCAN", "program": "our DFT code", "energy_above_hull_meV_per_atom": 60, "magnetic_order": "none"}, "notes_on_the_results": {"notes": ["The remaining notes are on the crystal's structure and ground state.", "Another structure of this formula, one built by analogy in space group P-4m2, lies 42 meV per atom below the crystal."]}, "run_times": {"this_property": ["Our DFT code, r²SCAN single point with Bader charges (4 atoms, 500 k-points): 6 s on 4 vCPUs (Intel Xeon)."]}}